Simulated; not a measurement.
{"formula": "Ti2NbPt", "space_group": "Ama2", "property": "magnetic ground state among collinear orders", "method": {"name": "r²SCAN", "program": "dft", "known_error": "On metals with no moment on V to Ni or in an f shell in our tests, it told rightly whether a magnet has a net moment or is an antiferromagnet in 4 of 7, gave moments to 7 of 18 that have no magnetic order, and made weak magnets' moments several times too large. Its competing phases and elements may have used any of our builds. Put on one zero, their energies agreed within 0.13 meV per atom in nine of ten, but about one magnetic run in fifty ended in another state."}, "notes": ["The moments are spins alone, and a site's is that within a sphere whose radius is about 0.4 of its atom's shortest bond.", "A label such as Ti1 counts that element's sites, in the structure's order.", "The values with spin–orbit coupling rest on a further run, with no atom moved and the spins started along c. All the others leave it out."], "caution": "Some of these results are doubtful; see the notes after them.", "values": {"magnetic_order": "antiferromagnetic", "kind_of_order_is_decided_in_this_method": true, "net_moment_μB_per_formula_unit": 0.0, "site_moments_μB": {"Ti1": [0.37, -0.37]}, "without_it_on_the_same_k_points": {"sizes_of_spin_moments_μB": {"Ti": {"from": 0.01, "to": 0.37}}}, "list_of_orders": [{"order": "the ground state's order (spins opposed in none of the Ti1–Ti1 pairs at 2.56 Å and all at 5.05 Å)", "energy_meV_per_magnetic_atom": -2.8}, {"order": "spins opposed in none of the Ti1–Ti1 pairs at 2.56 Å and 3/4 at 5.05 Å", "energy_meV_per_magnetic_atom": -0.7}, {"order": "parallel spins", "energy_meV_per_magnetic_atom": 0}, {"order": "spins opposed in none of the Ti1–Ti1 pairs at 2.56 Å and half at 5.05 Å", "energy_meV_per_magnetic_atom": 1.3}]}, "structure": {"cell": {"a": 5.122, "b": 7.149, "c": 7.136}, "sites": [["Ti", "4a", 0, 0, 0], ["Ti", "4b", 0.25, 0.1232, 0.3698], ["Nb", "4b", 0.25, 0.3731, 0.1201], ["Pt", "4b", 0.25, 0.2505, 0.7463]], "relaxed_in": "r²SCAN", "starting_structure": "a calculated one from the Open Quantum Materials Database"}, "ground_state": {"method": "r²SCAN", "program": "dft", "energy_above_hull_meV_per_atom": 0}, "notes_on_the_results": {"notes": ["By their coarse meshes of k-points, the list's energies can be several meV off.", "Spins are parallel out to 2.56 Å, and opposed in all of the Ti1–Ti1 pairs at 5.05 Å and in none at 5.12 Å. The spins form alternating (001) layers, 3.6 Å apart. DFT often gives a metal weak moments that the real one lacks, so this one's may not be real.", "This is the lowest state found from 12 collinear starts. The list's distances and energies, per magnetic atom, are from rougher runs with fewer k-points, on the structure relaxed from parallel spins. With the full k-points, and relaxed only where that promised a gain, this state lies 4.5 meV per magnetic atom below parallel spins. Relaxing this order promised next to no gain, so its structure is the one to which the parallel start relaxed. The list leaves out further states, from +2.3 up. The atoms that count as magnetic here are half of the Ti.", "Spin–orbit coupling takes the ground state's density of states at the Fermi level from 0.59 to 0.74 per eV per atom. So large a change may come from a sharp peak, and is then unreliable."]}}